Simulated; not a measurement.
{"series": "Knocking Hf, kicked with one shared ligand, off hydroxylated monoclinic HfO₂(001), with 7.6 bridging OH per nm², along the normal, after a modification (1 in the cell, or 0.9 per nm²)", "what_changes": "the modifier, and with it the site", "about": "These values are gathered from the members' own records, and the series may have further members that aren't given here. A pair of members is compared in the methods that have both. The methods disagree on it if two put it in opposite orders, each by more than any stated margin, and it's otherwise too close to tell if one is within that margin. Signs are counted likewise. A percentage is null where the mean size is within the margin. Agreement between methods doesn't show that they're right.", "quantities": [{"quantity": "the least kick that takes it off, in eV", "methods_and_checks": ["Molecular dynamics in r²SCAN in VASP, on few k-points, with each threshold found to within 3%. Where surfaces are compared, each has one site, chosen for its few bonds to the host, and beside a foreign atom if any is. It needn't be the easiest site. A group's atoms all get the same velocity, and the threshold for a recoil of just one of them could be quite different. A sample was searched again in other functionals. Three thresholds in r²SCAN were checked against electron-beam damage. A threshold's largest part is the energy to free an atom, which was checked by 24 elements' cohesive energies, without zero-point or spin–orbit terms. In r²SCAN those are a mean of 0.36 eV (6%) off, and the differences between elements 0.51 eV (25%), of which 94% have the right sign. The three thresholds meet the marks that were set beforehand, and those differences miss theirs, of 20%. Neither check has a surface of this sort, so it's unchecked."], "members": [{"member": "OH replaced by Cl: HfCl from atom 98, with 6 bonds to Hf and O", "note": "HfClO(OH) leaves. Its own record lists doubts.", "r²SCAN": 17.9}, {"member": "OH replaced by F: HfF from atom 96, with 6 bonds to Hf and O", "note": "HfFO(OH) leaves. Its own record lists doubts.", "r²SCAN": 17.7}]}, {"quantity": "the frozen removal energy, in eV", "methods_and_checks": ["In VASP, on few k-points. The energy to take the kicked atoms far away with every atom frozen, theirs and the slab's, as single points on the r²SCAN structure. The slab and the free atoms are each neutral, and each the lowest that a few starting spins led to. The other methods start from r²SCAN's electronic states, and only rVV10 has long-range dispersion. Nothing relaxes, so it's more than a desorption energy. It can't be measured."], "members": [{"member": "OH replaced by Cl: HfCl from atom 98, with 6 bonds to Hf and O", "note": "Its own record lists doubts.", "r²SCAN": 20.12, "r²SCAN+rVV10": 20.57, "PBEsol": 20.14, "RPBE": 17.5, "HSE06": 20.08}, {"member": "OH replaced by F: HfF from atom 96, with 6 bonds to Hf and O", "note": "Its own record lists doubts.", "r²SCAN": 20.53, "r²SCAN+rVV10": 20.94, "PBEsol": 20.38, "RPBE": 17.76, "HSE06": 20.52}], "agreement": {"margin": 0.1, "all methods": {"on_each_member's_sign": {"agree": 2, "disagree": 0}, "on_each_pair's_order": {"agree": 1, "disagree": 0}}, "r²SCAN+rVV10 against r²SCAN": {"on_each_member's_sign": {"agree": 2, "disagree": 0}, "on_each_pair's_order": {"agree": 1, "disagree": 0}, "mean_difference": 0.43, "mean_absolute_difference_as_percent_of_the_mean_size": 2.1, "mean_absolute_difference_in_changes_between_members_as_percent_of_their_mean_size": 9.8}, "PBEsol against r²SCAN": {"on_each_member's_sign": {"agree": 2, "disagree": 0}, "on_each_pair's_order": {"agree": 1, "disagree": 0}, "mean_difference": -0.065, "mean_absolute_difference_as_percent_of_the_mean_size": 0.4, "mean_absolute_difference_in_changes_between_members_as_percent_of_their_mean_size": 41.5}, "RPBE against r²SCAN": {"on_each_member's_sign": {"agree": 2, "disagree": 0}, "on_each_pair's_order": {"agree": 1, "disagree": 0}, "mean_difference": -2.7, "mean_absolute_difference_as_percent_of_the_mean_size": 13.3, "mean_absolute_difference_in_changes_between_members_as_percent_of_their_mean_size": 36.6}, "HSE06 against r²SCAN": {"on_each_member's_sign": {"agree": 2, "disagree": 0}, "on_each_pair's_order": {"agree": 1, "disagree": 0}, "mean_difference": -0.025, "mean_absolute_difference_as_percent_of_the_mean_size": 0.1, "mean_absolute_difference_in_changes_between_members_as_percent_of_their_mean_size": 7.3}}}]}